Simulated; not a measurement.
{"formula": "Ca3Ni4Zn2", "space_group": "C2/m", "property": "plasma frequency and Fermi velocity", "method": {"name": "r²SCAN", "program": "The DFT code and BoltzTraP2 26.3.1", "known_error": "In our tests on 28 metals, its plasma frequencies missed the measured ones by 13% in the median and were mostly too high, most of all in the magnets Fe and FeSn, at 1.7 and 2.6 times the measured."}, "notes": ["BoltzTraP2 interpolated the bands from 2664 irreducible k-points. The sums over the Fermi surface are at 300 K, without spin–orbit coupling. The plasma frequency is Drude's, unscreened. All electrons are taken to have one mean free path λ, which isn't calculated. Correlations that make electrons heavier are left out."], "structure": {"cell": {"a": 10.156, "b": 4.116, "c": 8.049, "beta": 102.2}, "sites": [["Ca", "2a", 0, 0, 0], ["Ca", "4i", 0.3756, 0, 0.6227], ["Ni", "4i", 0.0857, 0, 0.6343], ["Ni", "4i", 0.2498, 0, 0.9175], ["Zn", "4i", 0.3226, 0, 0.2248]], "relaxed_in": "r²SCAN", "starting_structure": "a calculated one from the Alexandria database"}, "values": {"plasma_frequency_eV": 3.96, "rms_fermi_velocity_1e5_m_per_s": 4.89, "resistivity_times_mean_free_path_1e-16_ohm_m2": 16.1, "lowest_plasma_frequency_eV": 3.13, "highest_plasma_frequency_eV": 5.04, "resistivity_times_mean_free_path_along_best_axis_1e-16_ohm_m2": 10.8, "resistivity_times_mean_free_path_along_worst_axis_1e-16_ohm_m2": 23.5}, "ground_state": {"method": "r²SCAN", "program": "dft", "energy_above_hull_meV_per_atom": 0, "magnetic_order": "none"}, "notes_on_the_results": {"notes": ["The plasma frequency is 5.04 eV along b, 3.43 at 23° from [101] and 3.13 at 10° from [10−1], with a root mean square of 3.96. On their own k-mesh, these sums have 0.46 states per eV and atom at the Fermi level.", "The resistivity times λ is 10.8 × 10⁻¹⁶ Ω m² along b, 19.7 at 17° from [101] and 23.5 at 3° from [10−1], with a harmonic mean of 16.1."]}, "run_times": {"this_property": ["r²SCAN single point with band energies, 8 runs (9 atoms, 300 k-points): from 13 s (bands at 134 k-points) to 37 s (bands at 1,332 k-points) on 16 vCPUs (AMD EPYC), summing to 3.1 min.", "BoltzTraP2, band interpolation and Boltzmann transport, 4 runs (9 atoms): from 3 s (5 bands, 134 irreducible k-points) to 39 s (6 bands, 2,664 irreducible k-points) on 4 vCPUs (AMD EPYC), summing to 51 s.", "Together these used 54 vCPU-minutes."]}}